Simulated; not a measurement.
{"formula": "CaH4C4O6", "space_group": "C222_1", "property": "electronic permittivity and Born charges", "method": {"name": "HSE06 perturbation theory, with the ions held, on the structure from r²SCAN", "program": "dft", "known_error": "In our tests of HSE06 on 19 crystals without moments, the electronic permittivity was typically 2% from the measured one, and at worst 35% too low, but no tested crystal was molecular or hydrogen-bonded."}, "notes": ["The indices and the reflectance, at normal incidence, hold well below the gap and above the vibrations, and the polarisability is by Clausius and Mossotti's relation. A single permittivity is a mean over directions, and the single index and the reflectance follow from the mean electronic permittivity. The principal indices are listed lowest first, and the birefringence is their spread.", "Tensors have x along a and y in the plane of a and b, and a Born tensor is that of the atom at its site's listed position, with a row for each direction of the field. An element's sites are numbered in the structure's order.", "The structure's stability wasn't tested in HSE06.", "The remaining notes are on the crystal's structure and ground state.", "The gap in r²SCAN is typically 20 to 30% too narrow, by our tests."], "structure": {"cell": {"a": 7.64, "b": 9.894, "c": 7.206}, "sites": [["Ca", "4b", 0, 0.0883, 0.25], ["H", "8c", -0.0043, 0.3828, 0.5421], ["H", "8c", 0.1597, 0.4502, 0.2614], ["C", "8c", 0.0681, 0.3623, 0.6702], ["C", "8c", 0.1571, 0.2253, 0.6462], ["O", "8c", 0.0679, 0.1323, 0.5738], ["O", "8c", 0.1873, 0.2856, 0.2021], ["O", "8c", 0.2002, 0.4588, 0.7019]], "relaxed_in": "r²SCAN", "starting_structure": "a measured one from the Crystallography Open Database"}, "values": {"electronic_permittivity": 2.62, "refractive_index": 1.62, "principal_refractive_indices": [1.527, 1.649, 1.677], "birefringence": 0.15, "reflectance_below_the_gap": 0.056, "electronic_polarisability_Å3_per_formula_unit": 11.4, "electronic_permittivity_tensor": [[2.81, 0, 0], [0, 2.72, 0], [0, 0, 2.33]], "born_charges_e": [{"site": "Ca", "mean": 2.57, "tensor": [[2.84, 0, 0.26], [0, 2.5, 0], [0.06, 0, 2.38]]}, {"site": "H1", "mean": 0.01, "tensor": [[0.02, 0.03, -0.02], [-0.04, 0.02, 0.02], [-0.02, 0.03, 0]]}, {"site": "H2", "mean": 0.7, "tensor": [[0.28, -0.37, -0.06], [-0.03, 1.31, 0.28], [-0.02, 0.26, 0.5]]}, {"site": "C1", "mean": 0.47, "tensor": [[0.57, 0.68, 0.11], [0.85, 0.44, -0.18], [0.02, -0.02, 0.39]]}, {"site": "C2", "mean": 1.7, "tensor": [[2.58, 0.06, 0.8], [0.12, 1.7, 0.48], [0.72, 0.67, 0.83]]}, {"site": "O1", "mean": -1.48, "tensor": [[-1.39, -0.66, -0.43], [-0.36, -1.74, -0.36], [-0.35, -0.61, -1.31]]}, {"site": "O2", "mean": -1.5, "tensor": [[-2.27, 0.25, 0.48], [-0.01, -1.36, -0.02], [0.46, -0.02, -0.86]]}, {"site": "O3", "mean": -1.19, "tensor": [[-1.2, -0.6, -0.14], [-0.35, -1.61, -0.19], [-0.01, -0.16, -0.76]]}]}, "ground_state": {"method": "r²SCAN", "program": "dft", "energy_above_hull_meV_per_atom": 137, "magnetic_order": "none"}, "run_times": {"this_property": ["HSE06 single point (30 atoms, 8 k-points): 21 s on 16 vCPUs (Intel Xeon).", "HSE06 DFPT permittivity and Born charges with their ground state (30 atoms, 8 k-points, further k-points of its own for the field's response): 42 s on 16 vCPUs (Intel Xeon).", "Together these used 17 vCPU-minutes."]}}